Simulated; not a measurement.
{"formula": "SrIn5Ga", "space_group": "P4/mmm", "property": "orbital make-up of the electronic states", "method": {"name": "r²SCAN, with Löwdin's projections of the states", "program": "our DFT code", "known_error": "In our tests on 61 crystals, our DFT code and VASP agreed within 0.05 eV on a centre and 1 point on a share nine times in ten, but another choice of orbitals often changes a share by 10 to 60% of itself, and typically moves a centre by 0.1 eV, or by 0.3 for an early metal's d and 0.7 for a metal's p."}, "notes": ["Our DFT code projects the states on free atoms' orbitals, made orthogonal by Löwdin's method, and our own script averages over energy, so counts and shares are approximate.", "A shell's centre is the mean energy of the middle 80% of its filled states, over all its element's atoms, and its marks are the means around their 10% and 90% points. Its count includes its share of the bonds, so a formally empty shell has one too.", "Energies are from the Fermi level, and states are counted down to −17 eV. A shell may have gaps between its marks, so its centre is a mean and needn't be a level. Weight in a distant band can pull a mark far out, and the centre too.", "Densities of states are of both spins, and are converged to about 5%, except beside narrow peaks and in dips. Those at the Fermi level are averaged over about 0.1 eV, so beside a steep edge they take in its tail.", "The rest of the states lies in shells that aren't named, such as most elements' outer s, or in no orbital, as between the atoms. Most metals' empty p shells aren't projected on, so their neighbours' counts and shares take in part of that weight.", "The empty d shell of Sr is projected on for the shares, and not for the counts.", "The d shell of Sr is wide enough to take in part of the neighbours' states, so its weight at the Fermi level can be too high.", "These states are calculated without spin–orbit coupling, which would split In 5p."], "structure": {"cell": {"a": 4.952, "c": 7.719}, "sites": [["Sr", "1a", 0, 0, 0], ["In", "1c", 0.5, 0.5, 0], ["In", "4i", 0, 0.5, 0.2972], ["Ga", "1b", 0, 0, 0.5]], "relaxed_in": "r²SCAN", "starting_structure": "a calculated one from the Alexandria database"}, "values": {"filled_shells": {"In 5s": {"electrons_per_atom": 1.3, "centre_eV": -4.9, "lower_mark_eV": -8.1, "upper_mark_eV": -1.3}, "In 5p": {"electrons_per_atom": 1.9, "centre_eV": -2.92, "lower_mark_eV": -7.3, "upper_mark_eV": -0.5}, "Ga 4s": {"electrons_per_atom": 1.1, "centre_eV": -6.38, "lower_mark_eV": -9.3, "upper_mark_eV": -1.7}, "Ga 4p": {"electrons_per_atom": 2.2, "centre_eV": -3.98, "lower_mark_eV": -7.3, "upper_mark_eV": -1.0}}, "states_at_the_fermi_level_per_eV_per_atom": 0.37, "mean_states_per_eV_per_atom_in_ranges_from_the_fermi_level": {"−1.5 to 0 eV": 0.43, "−0.3 to 0 eV": 0.34, "0 to 0.3 eV": 0.42, "0 to 1.5 eV": 0.45}, "shares_at_the_fermi_level_percent": {"In 5p": 59, "In 5s": 19, "Sr 4d": 11, "Ga 4p": 6, "Ga 4s": 2, "the rest": 3}, "states_at_the_fermi_level_per_eV_per_atom_of_its_element": {"Sr 4d": 0.28, "In 5s": 0.1, "In 5p": 0.31, "Ga 4s": 0.056, "Ga 4p": 0.15}}, "ground_state": {"method": "r²SCAN", "program": "our DFT code", "energy_above_hull_meV_per_atom": 90, "magnetic_order": "none"}, "notes_on_the_results": {"notes": ["Within 1.5 eV of the Fermi level the density of states, per eV and atom and averaged over about 0.1 eV, is highest (0.52) at +0.60 eV. Within 1.5 eV of the Fermi level it is lowest (0.32) at −0.05 eV."]}, "run_times": {"this_property": ["Our DFT code, r²SCAN single point with density of states, 2 runs (7 atoms, 245 k-points, 1,521-point k-mesh for the density of states): 53 to 61 s each on 4 vCPUs (Intel Xeon).", "Of these, the runs added for the analysis of the shells (methods run: r²SCAN) used 3.5 vCPU-minutes.", "Of these, the runs added for the analysis of the Fermi level (methods run: r²SCAN) used 4.1 vCPU-minutes.", "A calculation may also rest on runs that weren't added for it."]}}